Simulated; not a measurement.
{"material": "amorphous Si₀.₆P₀.₄O₂.₂ on monolayer WS₂", "family": "amorphous insulators on monolayer channels", "design": {"channel": "WS2", "host": "Si", "guest": "P", "share": 0.4, "nitrogen": 0}, "what": "one cell of amorphous Si₀.₆P₀.₄O₂.₂", "formula": "O77P14Si21", "method": "Quenched from the melt with the learned potential PET-MAD, which also gave the vibrations, and relaxed with its cell in r²SCAN (our DFT code). The gap with vibrations is from one snapshot, so its difference from the gap at rest is noisy. A gap is at Γ. It passes over one filled level for every 20 anions, and up to as many empty ones that are spread over fewer than ten atoms. The optical permittivity is from r²SCAN in VASP.", "check_against_measurements": {"summary": "This method failed its check, against 20 barriers for holes by photoemission on MoS₂ and WS₂ of one or more layers. A change of insulator was 1.31 eV off (root mean square), where 0.5 was allowed and predicting no change gives 1.28. The values were 1.0 eV off, and the worst, one each of TiO₂ and ZnO, 2.5 eV. Three changes of channel on silica were 0.95 eV off, against 0.57. Six conduction edges by internal photoemission were from 0.4 eV too low to 1.4 eV too high. These figures are from before hydrogen was tethered to the anions in the melt. The channel's gap, which the barrier for electrons subtracts, is unchecked, as are the density, the permittivity and the bonds.", "properties": {}}, "caveats": ["By our own rule, a cell is partly crystallised if its cations' strongest Bragg peak is over half a perfect crystal's. Glassy ones have 0.15 to 0.4 of it, and some lie between.", "The hybrid's gaps of these glasses can miss those of real films by about 2 eV either way. Silica's is 9.9 eV against a measured 8.9 (Afanas'ev and Stesmans, 2000)."], "quench_ps": 13.8, "partly_crystallised": false, "density_g_cm3": 2.232, "optical_permittivity_zz": 2.125, "gap_ev": {"r2scan": 5.728, "hse06": 6.836, "dielectric_dependent_pbe0": 9.905, "dielectric_dependent_pbe0_with_vibrations": 9.776}, "cations": {"P": {"anions_around": 4.0, "median_bond_angstrom": 1.568}, "Si": {"anions_around": 4.0, "median_bond_angstrom": 1.616}}, "largest_force_left_ev_angstrom": 0.054, "structure_from_learned_potential": {"lattice_angstrom": [[11.922, 0.0, 0.0], [0.0, 11.922, 0.0], [0.0, 0.0, 11.922]], "sites_fractional": [["O", 0.684, 0.2971, 0.4855], ["P", 0.7989, 0.0933, 0.1199], ["P", 0.6566, 0.3596, 0.8304], ["P", 0.7745, 0.5829, 0.519], ["Si", 0.582, 0.7513, 0.1169], ["O", 0.1855, 0.9689, 0.3879], ["O", 0.0801, 0.3772, 0.4775], ["O", 0.5643, 0.0344, 0.7817], ["Si", 0.9661, 0.7053, 0.9177], ["O", 0.5568, 0.7339, 0.2514], ["O", 0.1705, 0.1654, 0.7712], ["O", 0.1993, 0.4761, 0.3205], ["Si", 0.4261, 0.3588, 0.938], ["O", 0.2221, 0.747, 0.46], ["O", 0.3882, 0.1411, 0.7572], ["O", 0.8978, 0.2373, 0.9225], ["O", 0.3126, 0.125, 0.4926], ["O", 0.8671, 0.1704, 0.1835], ["O", 0.3646, 0.4215, 0.1947], ["P", 0.3663, 0.6503, 0.7191], ["Si", 0.2875, 0.2338, 0.7724], ["Si", 0.5597, 0.2561, 0.5168], ["P", 0.8579, 0.5171, 0.2988], ["P", 0.1786, 0.9513, 0.257], ["O", 0.0391, 0.005, 0.9342], ["O", 0.4143, 0.5285, 0.6885], ["O", 0.5029, 0.0915, 0.1465], ["O", 0.1424, 0.5053, 0.0531], ["O", 0.9163, 0.7364, 0.1811], ["P", 0.4371, 0.0331, 0.8164], ["O", 0.0428, 0.7596, 0.5799], ["Si", 0.8278, 0.6607, 0.1109], ["O", 0.8616, 0.9925, 0.0595], ["O", 0.0944, 0.58, 0.4967], ["O", 0.9621, 0.6859, 0.7839], ["O", 0.1929, 0.293, 0.2082], ["Si", 0.8592, 0.9871, 0.7195], ["O", 0.0671, 0.8847, 0.2357], ["O", 0.8492, 0.6583, 0.594], ["O", 0.2851, 0.6637, 0.0284], ["Si", 0.8013, 0.3536, 0.4608], ["O", 0.9694, 0.0613, 0.702], ["Si", 0.0909, 0.1121, 0.6739], ["Si", 0.372, 0.4223, 0.6121], ["O", 0.4727, 0.2727, 0.0314], ["O", 0.5734, 0.1498, 0.5989], ["O", 0.2858, 0.4761, 0.5229], ["O", 0.2941, 0.1494, 0.0682], ["Si", 0.2334, 0.1633, 0.1875], ["Si", 0.0369, 0.7517, 0.2394], ["O", 0.7473, 0.0298, 0.658], ["O", 0.5276, 0.3545, 0.8413], ["O", 0.8362, 0.9928, 0.8556], ["O", 0.1393, 0.0678, 0.206], ["O", 0.4476, 0.065, 0.9421], ["Si", 0.1699, 0.4756, 0.4549], ["O", 0.3444, 0.9171, 0.5432], ["O", 0.5577, 0.9226, 0.5958], ["O", 0.2981, 0.3265, 0.6747], ["O", 0.817, 0.605, 0.3921], ["O", 0.3108, 0.3188, 0.3777], ["O", 0.9174, 0.83, 0.9489], ["O", 0.7065, 0.0293, 0.1847], ["O", 0.0815, 0.1799, 0.395], ["O", 0.7139, 0.3604, 0.9557], ["O", 0.3778, 0.9295, 0.7911], ["O", 0.0933, 0.6957, 0.9642], ["P", 0.0352, 0.2552, 0.479], ["Si", 0.4014, 0.6219, 0.9702], ["Si", 0.4533, 0.8412, 0.5616], ["O", 0.7115, 0.7238, 0.0888], ["O", 0.4829, 0.3574, 0.5661], ["O", 0.3141, 0.3034, 0.886], ["O", 0.5458, 0.9371, 0.3041], ["O", 0.726, 0.1531, 0.0193], ["O", 0.0598, 0.2242, 0.6027], ["P", 0.9264, 0.9609, 0.9472], ["Si", 0.5759, 0.9856, 0.1801], ["Si", 0.3657, 0.1939, 0.3898], ["O", 0.4112, 0.4873, 0.9688], ["O", 0.157, 0.0191, 0.6015], ["O", 0.9033, 0.2661, 0.4757], ["O", 0.7993, 0.4045, 0.3328], ["O", 0.8797, 0.8595, 0.6823], ["O", 0.5022, 0.6746, 0.0421], ["O", 0.2446, 0.6582, 0.7108], ["O", 0.2796, 0.9034, 0.2069], ["O", 0.4369, 0.7347, 0.6462], ["O", 0.8839, 0.6256, 0.9916], ["O", 0.1338, 0.6852, 0.17], ["Si", 0.6119, 0.0325, 0.6531], ["P", 0.1618, 0.6256, 0.0548], ["P", 0.7771, 0.2411, 0.9333], ["Si", 0.4277, 0.1458, 0.0492], ["O", 0.6989, 0.8165, 0.3903], ["O", 0.9796, 0.5142, 0.2867], ["O", 0.4149, 0.6673, 0.8415], ["O", 0.6987, 0.4387, 0.7484], ["O", 0.4896, 0.7882, 0.4394], ["O", 0.6542, 0.5948, 0.5318], ["P", 0.2732, 0.3827, 0.2655], ["P", 0.5825, 0.8168, 0.3525], ["O", 0.0278, 0.7283, 0.3736], ["O", 0.5646, 0.8839, 0.0916], ["P", 0.1076, 0.7087, 0.4772], ["O", 0.7019, 0.2299, 0.8203], ["Si", 0.935, 0.7391, 0.6616], ["Si", 0.2497, 0.0037, 0.5041], ["O", 0.8254, 0.4619, 0.5409], ["O", 0.7946, 0.5522, 0.1894], ["O", 0.4988, 0.2094, 0.4046], ["O", 0.3326, 0.1336, 0.2756]]}, "structure_after_r2scan": {"lattice_angstrom": [[11.712, -0.037, -0.182], [-0.037, 12.031, -0.182], [-0.182, -0.182, 11.915]], "sites_fractional": [["O", 0.6961, 0.2843, 0.4848], ["P", 0.8071, 0.0899, 0.1297], ["P", 0.6676, 0.3576, 0.8461], ["P", 0.7615, 0.5868, 0.5062], ["Si", 0.5823, 0.7628, 0.1197], ["O", 0.187, 0.9669, 0.3839], ["O", 0.1007, 0.3676, 0.5106], ["O", 0.5683, 0.044, 0.7828], ["Si", 0.9534, 0.6994, 0.9116], ["O", 0.5631, 0.7459, 0.2538], ["O", 0.1678, 0.1882, 0.7527], ["O", 0.1813, 0.4582, 0.3261], ["Si", 0.4302, 0.3627, 0.9466], ["O", 0.2249, 0.7416, 0.4652], ["O", 0.3873, 0.1458, 0.7543], ["O", 0.9148, 0.2373, 0.9448], ["O", 0.3179, 0.1264, 0.4908], ["O", 0.8929, 0.1564, 0.1903], ["O", 0.3444, 0.4285, 0.1921], ["P", 0.3737, 0.6511, 0.7159], ["Si", 0.2927, 0.2448, 0.7659], ["Si", 0.5676, 0.2523, 0.5153], ["P", 0.8364, 0.5144, 0.2884], ["P", 0.1801, 0.9434, 0.2532], ["O", 0.0364, 0.9901, 0.9595], ["O", 0.4326, 0.5351, 0.6855], ["O", 0.5038, 0.0992, 0.1521], ["O", 0.1311, 0.5001, 0.0346], ["O", 0.917, 0.7223, 0.1763], ["P", 0.4403, 0.0438, 0.8175], ["O", 0.0414, 0.7537, 0.5783], ["Si", 0.8207, 0.6554, 0.1015], ["O", 0.8461, 0.9799, 0.0645], ["O", 0.0968, 0.5737, 0.4988], ["O", 0.9532, 0.6811, 0.7767], ["O", 0.1857, 0.2823, 0.2037], ["Si", 0.8633, 0.9854, 0.7261], ["O", 0.0688, 0.8715, 0.234], ["O", 0.8394, 0.6653, 0.5802], ["O", 0.278, 0.6576, 0.0176], ["Si", 0.7975, 0.3587, 0.4447], ["O", 0.9796, 0.054, 0.7209], ["Si", 0.0843, 0.1165, 0.667], ["Si", 0.3885, 0.4269, 0.6088], ["O", 0.4664, 0.2824, 0.0474], ["O", 0.5768, 0.1508, 0.5995], ["O", 0.301, 0.4786, 0.5175], ["O", 0.2909, 0.1434, 0.0652], ["Si", 0.2269, 0.1538, 0.1827], ["Si", 0.0402, 0.7395, 0.2373], ["O", 0.7532, 0.0335, 0.6614], ["O", 0.537, 0.3467, 0.8576], ["O", 0.8351, 0.9903, 0.8606], ["O", 0.1359, 0.0545, 0.1989], ["O", 0.4579, 0.0841, 0.9415], ["Si", 0.1747, 0.469, 0.4626], ["O", 0.3414, 0.9208, 0.5484], ["O", 0.5595, 0.9247, 0.6002], ["O", 0.314, 0.3358, 0.6728], ["O", 0.7957, 0.6072, 0.3781], ["O", 0.317, 0.3165, 0.3705], ["O", 0.9025, 0.8217, 0.9462], ["O", 0.71, 0.0431, 0.2001], ["O", 0.0969, 0.1875, 0.3936], ["O", 0.7289, 0.3613, 0.972], ["O", 0.3787, 0.9394, 0.7972], ["O", 0.0817, 0.6941, 0.965], ["P", 0.0371, 0.2573, 0.4739], ["Si", 0.4008, 0.6252, 0.9677], ["Si", 0.4516, 0.8445, 0.5631], ["O", 0.7095, 0.7296, 0.0852], ["O", 0.4981, 0.3589, 0.5637], ["O", 0.3171, 0.3095, 0.8852], ["O", 0.5475, 0.9471, 0.3109], ["O", 0.736, 0.1574, 0.0324], ["O", 0.0161, 0.2055, 0.5891], ["P", 0.9194, 0.9505, 0.9566], ["Si", 0.578, 0.9958, 0.1891], ["Si", 0.3666, 0.1916, 0.3865], ["O", 0.4215, 0.4931, 0.9698], ["O", 0.1539, 0.0278, 0.5934], ["O", 0.9136, 0.29, 0.4359], ["O", 0.7666, 0.4081, 0.3202], ["O", 0.881, 0.8593, 0.6826], ["O", 0.4946, 0.6875, 0.0468], ["O", 0.2495, 0.6493, 0.7028], ["O", 0.2834, 0.8963, 0.2061], ["O", 0.4392, 0.7402, 0.6474], ["O", 0.87, 0.6185, 0.9799], ["O", 0.1362, 0.671, 0.1679], ["Si", 0.6155, 0.0366, 0.6554], ["P", 0.1551, 0.6184, 0.0463], ["P", 0.792, 0.2424, 0.9502], ["Si", 0.4273, 0.1532, 0.0541], ["O", 0.7, 0.8293, 0.4059], ["O", 0.9598, 0.5011, 0.2884], ["O", 0.4184, 0.6707, 0.8415], ["O", 0.7049, 0.4371, 0.7659], ["O", 0.4857, 0.7967, 0.4375], ["O", 0.6398, 0.5949, 0.5229], ["P", 0.2629, 0.3762, 0.2636], ["P", 0.5838, 0.8281, 0.3586], ["O", 0.0304, 0.7154, 0.3703], ["O", 0.5694, 0.8944, 0.0977], ["P", 0.1093, 0.7008, 0.4785], ["O", 0.7173, 0.231, 0.8332], ["Si", 0.9305, 0.7384, 0.6562], ["Si", 0.2505, 0.008, 0.5017], ["O", 0.8175, 0.4689, 0.5267], ["O", 0.7802, 0.5486, 0.1743], ["O", 0.5029, 0.2053, 0.4017], ["O", 0.3283, 0.1273, 0.2734]]}, "run_times": ["r²SCAN and HSE06 on the channel in our DFT code, 2 runs (3 to 12 atoms): 22 to 28 s each on 16 vCPUs (AMD EPYC, Intel Xeon).", "melt, quench and vibrations of the glass with PET-MAD, 6 runs (112 atoms): 1,747 to 2,928 s each on 4 vCPUs (AMD EPYC).", "r²SCAN relaxation of the glass in our DFT code, 6 runs (112 atoms): 203 to 771 s each on 16 vCPUs (AMD EPYC, Intel Xeon).", "levels of the glass in our DFT code, once with HSE06 and twice with dielectric-dependent PBE0, 6 runs (112 atoms): 220 to 717 s each on 16 vCPUs (AMD EPYC, Intel Xeon).", "melt and quench of the film with PET-MAD, 16 runs (140 atoms): 918 to 2,385 s each on 4 vCPUs (AMD EPYC, Intel Xeon).", "relaxation of the sheet on the film with PET-MAD and D3, 16 runs (176 atoms): 372 to 1,249 s each on 4 vCPUs (AMD EPYC, Intel Xeon).", "r²SCAN+rVV10 relaxation of the stack in our DFT code, 16 runs (176 atoms): 63 to 156 s each on 16 vCPUs (AMD EPYC)."]}